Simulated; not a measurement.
{"formula": "CeCrOSe2", "space_group": "C2/m", "property": "magnetic moments under pressure", "method": {"name": "r²SCAN, from cells of slightly less and more volume with the shape and atoms relaxed, at 0 K", "program": "dft", "known_error": "In our tests of r²SCAN on three strongly magnetic metals, the net moment's fall with pressure was within 12% of the measured one in two of them, but three times too small in YFe₂, and in 29 crystals whose d ln m/d ln V was 1 or more, another meta-GGA found no magnetic order in half, and typically differed by a factor of two in the rest."}, "notes": ["The remaining notes are on the crystal's structure and ground state.", "r²SCAN leaves the 4f electron of trivalent Ce at the Fermi level, which can make an insulator a metal. A partly filled 4f shell has several states in r²SCAN, and a calculation can end in one that is up to 0.1 eV per atom above the lowest.", "Without a U, r²SCAN can turn an insulating sulfide or selenide with moments into a metal, as r²SCAN did GaV₄S₈ in our tests, though most such metals had no gap in HSE06 either.", "r²SCAN can give a metal moments that are too large, or that the real one lacks, and can choose the wrong order."], "caution": "Some of these results are doubtful; see the notes after them.", "structure": {"cell": {"a": 11.69, "b": 3.865, "c": 8.287, "beta": 90.46}, "sites": [["Ce", "4i", 0.2274, 0, 0.306], ["Cr", "2a", 0, 0, 0], ["Cr", "2d", 0, 0.5, 0.5], ["O", "4i", 0.3338, 0, 0.5574], ["Se", "4i", 0.0467, 0, 0.6989], ["Se", "4i", 0.3598, 0, 0.9695]], "relaxed_in": "r²SCAN", "starting_structure": "a calculated one from the Materials Project"}, "values": {"log_moment_slope_with_log_volume": 0.35, "hydrostatic_bulk_modulus_GPa": 95.7}, "ground_state": {"method": "r²SCAN", "program": "dft", "energy_above_hull_meV_per_atom": 0, "magnetic_order": "ferromagnetic"}, "notes_on_the_results": {"notes": ["With 2% less and more volume (steps of 0.02 in ln V), and the shape and atoms relaxed, in the same magnetic order, the pressure changes by +2.01 and −1.82 GPa, which is a bulk modulus of 95.7 GPa. Each 1% of volume changes a by 0.39%, b by 0.28% and c by 0.33%, and the angles too.", "The integral of the spin density's size, which is 0.92 μB per atom, changes by −0.68% when squeezed and by +0.72% when stretched, so d ln m/d ln V is 0.35. The net moment changes by 0.000 and +0.001 μB per formula unit.", "Its elastic constants didn't settle whether the structure is mechanically stable, and these results are for it with its symmetry kept."]}, "run_times": {"this_property": ["r²SCAN relaxation in a fixed cell, 7 runs (10 atoms, 432 k-points, spin-polarised): from 3.4 min (3 steps) to 8.2 min (6 steps) on 16 vCPUs (AMD EPYC), summing to 40 min.", "r²SCAN relaxation in a fixed cell, 2 runs (10 atoms, 432 k-points, spin-polarised): 7.2 min (3 steps) and 12 min (6 steps) on 32 vCPUs (AMD EPYC).", "Together these used 21 vCPU-hours."]}}